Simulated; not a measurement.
{"formula": "Na2UO3", "space_group": "C2/m", "property": "refractive index and optical absorption", "method": {"name": "r²SCAN+U by independent particles, moved to HSE06's gap, without excitons, local fields, phonons or spin–orbit coupling", "program": "dft", "known_error": "We have no test on magnets, and in our tests on 54 other crystals with direct gaps over 1.2 eV, it missed the refractive index measured below the gap by 3% on average."}, "notes": ["In a magnet one shift for all transitions is crude, and those within an ion's own shell, which colour many such crystals, are missing. With uranium, spin–orbit coupling could lower the edge by anything from almost nothing to about 1.2 eV, and no value from this spectrum is corrected for that. If p, d or f levels of uranium form a band edge, spin–orbit coupling mixes them, which can brighten a weak or forbidden transition, though not one that parity forbids, and can shrink the spread between polarisations. r²SCAN+U misplaces the f levels of uranium, so the transitions from or to them are unreliable.", "Spin–orbit coupling, which is left out, splits a partly filled f shell, and may change the gap and this spectrum markedly.", "The onsets share the error of HSE06's gap. We have no test on such magnets, and in our tests on four magnetic dioxides of actinides HSE06 missed the measured gap by 0.3 eV on average.", "Coordinates of k are in the reciprocal axes of the conventional cell.", "The remaining notes are on the crystal's structure and ground state.", "The ground state's moments on uranium are the spins alone, without the orbital moments that spin–orbit coupling brings. The real moments on uranium, and their order, may be quite different, or they may vanish.", "In our tests on UO₂, CeO₂ and CeF₃, the gap in r²SCAN+U was about 1 to 3 eV too narrow (against the measured gaps in Chen and Kaltsoyannis, J. Phys. Chem. C 126, 11426, 2022; Lukens et al., Chemical Science, 2023; and Itoh et al., Journal of Luminescence, 2009).", "r²SCAN+U can choose the wrong magnetic order, or give one to a crystal that really has none."], "caution": "The crystal's structure or ground state is in some doubt; see the notes after the results.", "structure": {"cell": {"a": 6.077, "b": 10.345, "c": 5.861, "beta": 110.4}, "sites": [["Na", "2a", 0, 0, 0], ["Na", "2d", 0, 0.5, 0.5], ["Na", "4g", 0, 0.3438, 0], ["U", "4h", 0, 0.1672, 0.5], ["O", "4i", 0.2174, 0, 0.725], ["O", "8j", 0.2438, 0.1812, 0.2831]], "relaxed_in": "r²SCAN+U (U = 1 eV on uranium)", "starting_structure": "a calculated one from the Alexandria database"}, "values": {"refractive_index_at_long_wavelengths": 1.87, "electronic_permittivity": 3.51, "refractive_index_at_589_nm": 1.94, "refractive_index_at_589_nm_by_polarisation": {"perpendicular to the ab plane": 1.81, "along a": 1.98, "along b": 2.02}, "birefringence_at_long_wavelengths": 0.142, "birefringence_at_589_nm": 0.204, "abbe_number": null, "onset_of_direct_absorption_at_1_per_μm_eV": 2.66, "onset_above_band_gap_eV": 0.11, "onset_of_direct_absorption_at_10_per_μm_eV": 3.63, "direct_absorption_at_589_nm_per_μm": 0, "efficiency_of_an_ideal_solar_cell_0.5_μm_thick_by_direct_absorption_percent": 8.9}, "ground_state": {"method": "r²SCAN+U", "program": "dft", "energy_above_hull_meV_per_atom": 14, "magnetic_order": "ferromagnetic", "kind_of_order_is_decided_in_this_method": false}, "notes_on_the_results": {"notes": ["Every transition is moved up by 1.25 eV, which makes the least direct gap 2.64 eV, as in HSE06. The band gap in HSE06 is 2.55 eV, and without phonons nothing is absorbed between the two.", "The transition across r²SCAN+U's least direct gap, at the zone-boundary point k = (0, 0, 0.5), is forbidden or nearly so: its Kane energy 2|p|²/m is under 0.01 eV. No transition at that point up to 3.0 eV higher has a mean Kane energy of 1 eV.", "Some polarisation reaches 1 per μm at 2.64 eV, and at 3.21 eV all of them do, a spread of 0.57 eV. The first polarisation lies along b and the last perpendicular to the ab plane, 90° apart.", "Up to 10 eV, the mean ε₂, smoothed by 0.1 eV, has peaks of 1.0 at 3.7 eV and 4.8 at 8.8 eV.", "The mean index rises by 0.0899 from 656 to 486 nm, for an Abbe number of 10.4, which doesn't count, since the crystal absorbs at or near those wavelengths.", "Sunlight (AM1.5G) offers 5.6 mA/cm² above the band gap of 2.55 eV, of which a film 500 nm thick on a mirror, with no reflection at its front, absorbs 4.3 by direct transitions. With only the radiative loss of a perfect absorber with that gap, a film's efficiency would be 8.9%.", "The remaining notes are on the crystal's structure and ground state.", "The magnetic order is undecided, since the lowest states are too close to rank with confidence."]}, "run_times": {"this_property": ["HSE06 single point with band energies, 2 runs (12 atoms, 36 k-points, bands at 4 k-points, spin-polarised): 1.7 to 1.9 min each on 16 vCPUs.", "PBEsol+U single point, 3 runs (12 atoms, 20 k-points, spin-polarised): 17 to 88 s each on 4 vCPUs (Intel Xeon), summing to 2.3 min.", "PBEsol+U search for the lowest filling of the orbitals (12 atoms, 20 k-points, spin-polarised, light settings): 2.7 min on 4 vCPUs (Intel Xeon).", "r²SCAN+U single point with independent-particle optics, 2 runs (12 atoms, 294 k-points, spin-polarised): 83 s (1 k-point for the optics, 41 empty bands) and 8.2 min (62 empty bands, k·p interpolation between the k-points) on 16 vCPUs (Intel Xeon).", "Together these used 3.8 vCPU-hours."]}}